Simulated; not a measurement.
{"formula": "NaYZn2F8", "space_group": "I422", "property": "refractive index and optical absorption", "method": {"name": "r²SCAN by independent particles, moved to HSE06's gap, without excitons, local fields, phonons or spin–orbit coupling", "program": "dft", "known_error": "In our tests on 54 crystals with direct gaps over 1.2 eV, it missed the refractive index measured below the gap by 3% on average, while Abbe numbers were about a quarter too high, and absorption near the edge was often only half the measured."}, "notes": ["The onsets rest on HSE06's gap, which is too narrow in such halides, and leave out excitons, which lower a real edge and so take back part of that error. In our tests on five, that gap lay from 1.5 eV under the measured edge of absorption to 0.3 above it.", "The remaining notes are on the crystal's structure and ground state.", "The gap of a halide in r²SCAN is typically 25 to 35% too narrow, by our tests."], "structure": {"cell": {"a": 5.319, "c": 10.403}, "sites": [["Na", "2a", 0, 0, 0], ["Y", "2b", 0, 0, 0.5], ["Zn", "4d", 0, 0.5, 0.25], ["F", "16k", 0.1838, 0.2987, 0.6238]], "relaxed_in": "r²SCAN", "starting_structure": "a calculated one, made by putting other elements into a structure from the Materials Project or the Crystallography Open Database and relaxing it with the learned potential PET-OMat"}, "values": {"refractive_index_at_long_wavelengths": 1.48, "electronic_permittivity": 2.2, "refractive_index_at_589_nm": 1.49, "refractive_index_at_589_nm_by_polarisation": {"across c": 1.49, "along c": 1.5}, "birefringence_at_long_wavelengths": 0.01, "birefringence_at_589_nm": 0.01, "abbe_number": 92, "onset_of_direct_absorption_at_1_per_μm_eV": 8.39, "onset_above_band_gap_eV": 1.27, "onset_of_direct_absorption_at_10_per_μm_eV": 8.79, "direct_absorption_at_589_nm_per_μm": 0, "efficiency_of_an_ideal_solar_cell_0.5_μm_thick_by_direct_absorption_percent": 0.0}, "ground_state": {"method": "r²SCAN", "program": "dft", "energy_above_hull_meV_per_atom": 52, "magnetic_order": "none"}, "notes_on_the_results": {"notes": ["Every transition is moved up by 1.77 eV, which makes the least direct gap 7.39 eV, as in HSE06. The band gap in HSE06 is 7.11 eV, and without phonons nothing is absorbed between the two.", "The transition across r²SCAN's least direct gap, at Γ, is weak: its Kane energy 2|p|²/m is 0.02 eV, as a mean over polarisations (0.03 across c and 0.00 along c). That is summed over the 2 transitions within about 0.03 eV of the lowest. The first transition at that point whose mean Kane energy is 1 eV or more lies 1.06 eV higher.", "Direct absorption that is under 1 per μm, but can still matter in a thick piece, begins at the least direct gap of 7.39 eV.", "Some polarisation reaches 1 per μm at 8.13 eV, and at 8.42 eV all of them do, a spread of 0.29 eV. By axis, it is first reached at 8.42 eV across c and 8.13 eV along c.", "Up to 14 eV, the mean ε₂, smoothed by 0.1 eV, has a peak of 1.8 at 11.5 eV."]}, "run_times": {"this_property": ["HSE06 single point with band energies (12 atoms, 32 k-points, bands at 2 k-points): 32 s on 16 vCPUs (AMD EPYC).", "r²SCAN single point with independent-particle optics (12 atoms, 147 k-points, 91 bands, k·p interpolation between the k-points): 25 s on 4 vCPUs (AMD EPYC).", "r²SCAN single point with independent-particle optics (12 atoms, 147 k-points, 1 k-point for the optics, 29 empty bands): 9 s on 4 vCPUs (AMD EPYC).", "Together these used 11 vCPU-minutes."]}}